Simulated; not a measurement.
{"formula": "BaAg2Ta2O7", "space_group": "I4/mmm", "property": "lattice thermal conductivity", "of": {"temperature_K": 600}, "method": {"name": "the phonons' Boltzmann equation with three-phonon, four-phonon and isotope scattering, and wave-like tunnelling between branches, on forces from r²SCAN", "program": "The DFT code, phono3py 4.13 and FourPhonon 1.3, with our own scripts for the force constants", "known_error": "In our tests near 300 K, some in PBEsol, crystals that were too anharmonic for this method or had imaginary modes came out at 0.3 to 4 times the measured value."}, "notes": ["The crystal is taken as perfectly ordered, and any mixing of its elements on one kind of site, as in a solid solution, would usually lower the conductivity, and greatly if their masses differ widely.", "Wavevectors q are in the reciprocal axes of the conventional cell.", "The values leave out spin–orbit coupling.", "The remaining notes are on the crystal's structure and ground state.", "r²SCAN puts Cu's and Ag's filled d levels too high, so such a compound's gap is typically 0.8 to 1.5 eV too narrow, and can close."], "caution": "Some of these results are doubtful; see the notes after them.", "values": {"conductivity_W_per_m_K": null}, "structure": {"cell": {"a": 3.998, "c": 21.282}, "sites": [["Ag", "4d", 0, 0.5, 0.25], ["Ba", "2a", 0, 0, 0], ["Ta", "4e", 0, 0, 0.3997], ["O", "2b", 0, 0, 0.5], ["O", "4e", 0, 0, 0.3109], ["O", "8g", 0, 0.5, 0.0928]], "relaxed_in": "r²SCAN", "starting_structure": "a calculated one from the Alexandria database"}, "ground_state": {"method": "r²SCAN", "program": "dft", "energy_above_hull_meV_per_atom": 71, "magnetic_order": "none"}, "notes_on_the_results": {"notes": ["The conductivity isn't settled, since at 600 K the calculated widths of its phonons are on average 31.6% of their frequencies, counting none as over 100%, and we trust this perturbation theory only up to 8%. Without four-phonon scattering, whose calculated rates are unsure once they are so high, the mean width would be 20.9%. The fitted force constants give no imaginary phonon.", "The solution itself came to 1.29 W/(m K), as a mean over directions. That and the figures below may be far off, and count as no values. In our tests, crystals that were too anharmonic mostly came out at 0.4 to 0.9 times their measured conductivities, but CuI at 4 times. The force constants were fitted to the forces in 76 randomly displaced supercells, with Born charges found by perturbation theory with r²SCAN.", "By direction, the solution came to 1.55 W/(m K) in the plane of a and b, and 0.77 along c.", "The heat capacity is 2.76 MJ/(m³ K). In displacements as large as classical thermal motion's, the cubic forces are 23% of the harmonic ones. The strongest bonds set that figure, which says little of a loosely held atom. Over all the modes, most of which carry little heat, the phonons' widths are on average 31.6% of their frequencies, and would be 20.9% without four-phonon scattering. Four-phonon collisions make 33% of the scattering of those that carry the heat.", "Half of the heat is carried by phonons below 167 cm⁻¹, and nine tenths below 548, in a spectrum that reaches 868. Half is carried by free paths of over 0.60 nm, in modes that hold 9.7% of the heat capacity. Half is carried by phonons that are faster than 2.7 km/s, and half by those that live longer than 0.22 ps. These medians follow whichever modes still carry the heat, so more scattering can raise them. Those figures are of the mean over directions. In the worst one, half of the heat is carried by modes that hold 2.6% of the heat capacity, and the carriers' velocities have a median component that way of 1.4 km/s, and their lifetimes a median of 0.13 ps. In the best, those are 5.2%, 2.3 km/s and 0.23 ps.", "By frequency, in steps of 100 cm⁻¹ from zero, the shares of the heat are 25, 30, 10, 14, 7, 5, 2 and 2%, with 5% above 800. By branch, counted from the lowest at each wavevector, the first 6 carry 1, 3, 3, 3, 3 and 3%, and the other 30 together 85%.", "These are the 8 modes with the largest shares of the heat on this mesh of 726 wavevectors, each with its number of equivalent wavevectors, its frequency, speed and lifetime, and their joint share: branch 7 at q = (5/11, 1/11, 2/3), ×16, 96 cm⁻¹, 5.0 km/s, 0.69 ps, 1.8%; branch 10 at q = (5/11, 2/11, 1/3), ×16, 144 cm⁻¹, 6.1 km/s, 0.43 ps, 1.6%; branch 10 at q = (5/11, 2/11, 2/3), ×16, 144 cm⁻¹, 6.0 km/s, 0.42 ps, 1.6%; branch 10 at q = (4/11, 2/11, 1/3), ×16, 145 cm⁻¹, 5.6 km/s, 0.45 ps, 1.4%; branch 7 at q = (5/11, 1/11, 1/3), ×16, 97 cm⁻¹, 4.6 km/s, 0.58 ps, 1.2%; branch 10 at q = (4/11, 2/11, 0), ×8, 146 cm⁻¹, 5.7 km/s, 0.55 ps, 0.9%; branch 10 at q = (4/11, 2/11, 2/3), ×16, 145 cm⁻¹, 5.4 km/s, 0.30 ps, 0.9%; branch 22 at q = (1/11, 0, 1/3), ×8, 276 cm⁻¹, 10 km/s, 0.17 ps, 0.9%. The modes nearest Γ also stand for the longer waves that the mesh misses, so their shares, and those of the lowest frequencies, depend on the mesh. The four-phonon rates are sampled at random, so the lifetime and share of a mode that is scattered mostly that way can be far off.", "It would be 32% higher without four-phonon scattering, the same with one isotope of each element, and the same by relaxation times, which treat every collision as resisting the flow. Tunnelling between modes gives 55% of it, or 0.71 W/(m K), which is left out of the shares of the heat above. In grains of 100 nm, whose walls scatter every phonon, it is 1.29 W/(m K), or 100% as much. That includes 0.71 W/(m K) of tunnelling, which was calculated again with the walls' scattering added to the modes' widths. Of the heat in those grains, tunnelling aside, half is carried below 168 cm⁻¹ and nine tenths below 549, and the lowest three branches carry 6%. With tunnelling, the conductivity within such a grain is 1.54 W/(m K) along a, 1.54 along b and 0.77 along c. Tunnelling isn't calculated again for the mean values without four-phonon scattering and with one isotope of each element, but is held at 0.71 W/(m K).", "By the fitted force constants, the lowest optical mode at Γ is 25 cm⁻¹, moving the atoms mostly along c, with 100% of its kinetic energy on Ag; and the lowest mode of the waves that double the cell, at q = (1/2, 1/2, 0), is 23 cm⁻¹, moving the atoms mostly perpendicular to c, with 100% of its kinetic energy on Ag. Under 40 cm⁻¹ the fit can be off by tens of cm⁻¹, and can hide a weak instability. A mode can be low because its atoms are heavy, so these shares needn't show which atom is held most loosely.", "At 600 K its phonons are strongly damped. Heat then also shifts their frequencies, which is left out, and can change the value by a third or more.", "A separate calculation of its harmonic spectrum, by frozen waves, found no imaginary mode at its own wavevectors."]}, "run_times": {"this_property": ["Drawing of randomly displaced supercells: 1 s on 4 vCPUs (AMD EPYC).", "r²SCAN single point, 60 runs: from 9 s (36 atoms, 16 k-points) to 45 s (60 atoms, 3×3×3 k-mesh) on 16 vCPUs, summing to 15 min.", "r²SCAN single point, 20 runs: from 25 s (36 atoms, 12 k-points) to 52 s (48 atoms, 2×2×2 k-mesh) on 4 vCPUs (Intel Xeon), summing to 14 min.", "r²SCAN DFPT permittivity and Born charges with their ground state (12 atoms, 100 k-points, further k-points of its own for the field's response): 20 s on 16 vCPUs (Intel Xeon).", "phono3py and FourPhonon, phonon Boltzmann transport with three-phonon scattering and randomly sampled four-phonon processes, after a fit of force constants to given forces (12 atoms, 726 three-phonon q-points): 3.6 min on 16 vCPUs (AMD EPYC).", "Together these used 6.0 vCPU-hours."]}}